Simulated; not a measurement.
{"step": "Ir(CH2CHCHCH2)(Cp)* + H* → Ir(CH2CHCHCH2)* + CpH*", "abbreviations": {"CpH": "cyclopentadiene, C5H6", "Cp": "cyclopentadienyl, C5H5"}, "face": "Ir(111)", "about": "Part of a network of reactions for the thermal atomic layer deposition of Ir on itself. The slab was cut from the crystal at rev-vdW-DF2's lattice (a = 3.859 Å), and is 11.1 Å thick, with its lowest 67% of atoms held. In rev-vdW-DF2's tests of this slab with Cl, CO and an adatom, a finer k-mesh than the energies' moved an energy of adsorption by up to 0.02 eV (1.0%), a wider cell (where the site was the same) by 0.05 eV (2.3%), and more held layers by 0.06 eV (2.9%), where the percentages are of those energies' mean size.", "method": "Plane-wave PAW DFT in our DFT code. rev-vdW-DF2 made the structures and vibrations, from starts that learned potentials proposed, and r²SCAN+rVV10, optB88-vdW and RPBE are single points on those structures. optB88-vdW is close kin to rev-vdW-DF2, so their agreement shows little, and RPBE has no dispersion, so it binds large fragments too weakly. A star marks what is adsorbed. Each fragment is alone in its cell on a clean face, where a film that grows is crowded and rough. Energies are electronic, with no zero-point energy unless they say so. The slab is Ir150, with its lowest 100 atoms held, in a cell of 1.61 nm² by 32.5 Å, with a dipole correction. Its k-mesh is 2×2 shifted for structures and 3×3 shifted for energies, which are extrapolated from a Gaussian smearing of 0.2 eV. Each energy had a search for lower electronic states. rev-vdW-DF2's also tested for a magnet, and the other methods have spin only where it found one. Wavenumbers are with the slab held still, so by the reduced mass the stretch of a bond to one of its atoms is too low, by up to about half where that atom is much the lighter. Reactants and products are each at their lowest found, and apart, from runs that aren't among those timed here. For a metal complex that any cycle doses, a whole silane, H2, O2, O3 and N2O, that is only among the forms in which it lands from the gas. Atoms count as bonded within 1.22 times the sum of their covalent radii plus 0.1 Å, and hollows of different stacking aren't told apart.", "search": "The learned potential PET-MAD began 64 scans, and refined the lowest. Another learned potential climbed from 32 copies of the lowest tops. DFT tried 4 of the lowest paths, and a lower one may exist. Moves between sites and conformers are taken to be faster than the step. One calculator jumped between all these structures, which is the likely cause of any warning on its trajectory's energy.", "known_errors": ["Against 15 barriers of small molecules on Ru, Rh, Ir and NiAl, derived from measurements (three are those of functionals that match molecular beams, one of them RPBE), the mean absolute error was 0.41 eV (46% of the mean size) in rev-vdW-DF2, 0.50 (55%) in r²SCAN+rVV10, 0.35 (39%) in optB88-vdW and 0.16 (18%) in RPBE. On average rev-vdW-DF2 put the 7 from the gas 0.56 eV (77%) too low, the 5 splittings on the surface 0.29 eV (31%) too low and the 3 recombinations 0.28 eV (22%) too high. In rev-vdW-DF2, 29 differences between them of over 0.2 eV (0.87 on average) were 58% off, and 86% had the right sign. So rev-vdW-DF2 missed our pass mark (0.2 eV and 25%, with differences under 50% off and 85% right in sign). RPBE met it. Trends between faces are barely tested. No measured case had a halogen, a precursor or a large ligand, or was on Mo or a silicide.", "In all 26 whole reactions that were checked against tabulated enthalpies (of metal halides, carbonyls and RuO₄), all four methods put the way from the gaseous precursor to the film too far uphill, by a mean 1.6 to 1.9 eV a molecule (47% to 57% of the mean size). Their spread doesn't show this error, and how it's shared among the steps is unknown.", "A random 162 steps were searched again on PET-MAD alone, about three times as hard and from another seed. In rev-vdW-DF2 its top was over 0.1 eV lower (about 14% of a typical barrier) in 24, and that much higher in 11. Only 10 of the lower ones were converged saddles that lead to the products, and those were at most 0.5 eV lower.", "As a test of the program alone, VASP made r²SCAN+rVV10 single points on the same structures for 1099 steps of smaller fragments without spin. Its barriers differed from our DFT code's by a mean 0.004 eV (0.6% of their mean size), and by at most 0.03."], "outcome": "On the lowest proposed path DFT couldn't converge this step's saddle, so the barrier is only an estimate, which may be too high or too low. The top is no stationary point: DFT relaxed it with its reacting coordinates held where PET-MAD's path was highest, and with springs on any other bond within the adsorbate that was about to part. Its distances from the slab were held too, as a first relaxation slid away from that point or was otherwise unsound. ", "reaction_energy_eV": {"rev-vdW-DF2": -2.62, "r²SCAN+rVV10": -2.76, "optB88-vdW": -2.57, "RPBE": -1.94, "range": "0.82 eV, 33% of their mean size (0.19 eV without RPBE)", "signs": "agree"}, "in_rev-vdW-DF2": {"apart": {"Ir(CH2CHCHCH2)(Cp)*": "C to 1 Ir", "H*": "H to 1 Ir", "Ir(CH2CHCHCH2)*": "Ir to 3 Ir", "CpH*": "C to 1 Ir (×4)"}, "at_the_top": {"bonds_to_the_slab_Å": {"C12–Ir(s)": [2.12], "C14–Ir(s)": [2.22], "C16–Ir(s)": [2.22], "C18–Ir(s)": [2.33], "C20–Ir(s)": [2.21], "H22–Ir(s)": [1.77, 1.86]}, "own_bonds_Å": {"Ir1–C2": 2.09, "Ir1–C5": 2.15, "C2–C5": 1.44, "Ir1–C7": 2.14, "C5–C7": 1.43, "Ir1–C9": 2.07, "C7–C9": 1.45, "C12–C14": 1.49, "C14–C16": 1.44, "Ir1–C18": 2.14, "C16–C18": 1.49, "C18–H19": 1.17, "C12–C20": 1.49, "C18–C20": 1.47}, "bader_charge_e": 0.1, "bader_charges_e": {"Ir1": 0.41, "C2": -0.07, "C5": -0.07, "C7": -0.06, "C9": -0.06, "C12": -0.08, "C14": -0.08, "C16": -0.09, "C18": -0.31, "C20": -0.09}, "work_function_eV": {"clean": 5.75, "with_it": 4.05}, "d_band_centre_of_the_bonded_atoms_when_clean_eV": -2.13, "largest_move_of_a_slab_atom_Å": 0.19, "wavenumbers_cm-1": "204i 11 27 40 45 69 75 134 170 186 283 323 358 379 407 428 466 478 515 617 629 667 706 730 762 786 797 810 815 859 864 875 915 918 923 929 933 980 985 1006 1020 1037 1049 1143 1165 1177 1213 1240 1293 1327 1358 1373 1414 1441 1455 2288 2983 3006 3021 3056 3072 3078 3082 3083 3090 3095"}}, "notes": ["Ir(CH2CHCHCH2)(Cp)* is taken as it lands from the gas, with no full bond from its Ir to the slab. A form with one may be much lower, and may be the one in which it lands on another face.", "Whatever has over nine atoms other than H is in a wider cell than the rest. Each energy is taken against its own cell's clean slab."], "run_times": ["a search for a fragment's poses with the learned potential PET-MAD (171 atoms): 1,483 s on 16 vCPUs (Intel Xeon).", "a search for a step's saddles with the learned potential PET-MAD (172 atoms): 7,371 s on 16 vCPUs (AMD EPYC).", "rev-vdW-DF2 search for a saddle and its ends in our DFT code, with the learned potential PET-MAD choosing the steps (172 atoms): 36,939 s on 16 vCPUs (Intel Xeon).", "rev-vdW-DF2 relaxation of a slab in our DFT code (150 atoms): 177 s on 16 vCPUs (AMD EPYC).", "a run of our DFT code that needed more memory, 2 runs (150 to 172 atoms): 257 to 744 s each on 16 vCPUs (AMD EPYC, Intel Xeon).", "rev-vdW-DF2 single point on a slab in our DFT code, with a search for lower electronic states, 2 runs (150 to 172 atoms): 979 to 1,379 s each on 32 vCPUs (AMD EPYC, Intel Xeon).", "r²SCAN+rVV10 single point on a slab in our DFT code, with a search for lower electronic states, 2 runs (150 to 172 atoms): 757 to 796 s each on 16 vCPUs (AMD EPYC).", "optB88-vdW single point on a slab in our DFT code, with a search for lower electronic states, 2 runs (150 to 172 atoms): 234 to 318 s each on 16 vCPUs (AMD EPYC).", "RPBE single point on a slab in our DFT code, with a search for lower electronic states, 2 runs (150 to 172 atoms): 158 to 300 s each on 16 vCPUs (AMD EPYC, Intel Xeon).", "rev-vdW-DF2 single point on a slab in our DFT code, with a search for lower electronic states (150 atoms): 92 s on 16 vCPUs (AMD EPYC).", "searches for saddles and their ends with a learned potential, and not DFT (172 atoms): 45 s on one shared H100.", "rev-vdW-DF2 relaxation of a held top in our DFT code, with the learned potential PET-MAD choosing the steps (172 atoms): 323 s on 16 vCPUs (Intel Xeon).", "rev-vdW-DF2 force constants of an adsorbate by finite differences in our DFT code, 4 runs (172 atoms): 1,935 to 4,998 s each on 16 vCPUs (AMD EPYC, Intel Xeon)."]}